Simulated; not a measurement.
{"formula": "CuHgMnSnSe4", "space_group": "I-4", "property": "magnetic ground state among collinear orders", "method": {"name": "r²SCAN+rVV10", "program": "dft", "known_error": "On insulators without a U in our tests, it told rightly whether a magnet has a net moment or is an antiferromagnet in 124 of 135, missed measured ordered moments by 0.4 μB on average, and gave an order to 9 of 22 that really have none. Its competing phases and elements may have used any of our builds. Put on one zero, their energies agreed within 0.13 meV per atom in nine of ten, but about one magnetic run in fifty ended in another state."}, "notes": ["The moments are spins alone, and a site's is that within a sphere whose radius is about 0.4 of its atom's shortest bond.", "The values with spin–orbit coupling rest on a further run, with no atom moved and the spins started along c. All the others leave it out."], "caution": "Some of these results are doubtful; see the notes after them.", "values": {"magnetic_order": "antiferromagnetic", "kind_of_order_is_decided_in_this_method": true, "net_moment_μB_per_formula_unit": 0.0, "site_moments_μB": {"Mn": [4.15, -4.15], "Sn": [0.07, -0.07], "Se": [0.06, -0.06]}, "with_spin_orbit": {"sizes_of_spin_moments_μB": {"Mn": 4.15}}, "without_it_on_the_same_k_points": {"sizes_of_spin_moments_μB": {"Mn": 4.15}}, "list_of_orders": [{"order": "parallel spins", "energy_meV_per_magnetic_atom": 0}, {"order": "spins opposed in 1/4 of the Mn–Mn pairs at 5.93 Å and 1/4 at 7.28 Å", "energy_meV_per_magnetic_atom": 2.7}, {"order": "the ground state's order (spins opposed in half of the Mn–Mn pairs at 5.93 Å and half at 7.28 Å)", "energy_meV_per_magnetic_atom": 5.1}, {"order": "spins opposed in all of the Mn–Mn pairs at 5.93 Å and half at 7.28 Å", "energy_meV_per_magnetic_atom": 54}]}, "structure": {"cell": {"a": 5.919, "c": 11.927}, "sites": [["Cu", "2a", 0, 0, 0], ["Hg", "2c", 0, 0.5, 0.25], ["Mn", "2d", 0, 0.5, 0.75], ["Sn", "2b", 0, 0, 0.5], ["Se", "8g", 0.2137, 0.2385, 0.8771]], "relaxed_in": "r²SCAN+rVV10", "starting_structure": "a calculated one from the Open Quantum Materials Database"}, "ground_state": {"method": "r²SCAN+rVV10", "program": "dft", "energy_above_hull_meV_per_atom": 90}, "notes_on_the_results": {"notes": ["By their coarse meshes of k-points, the list's energies can be several meV off.", "Spins are opposed in half of the Mn–Mn pairs at 5.92 Å and in half at 7.29 Å. The spins form alternating (101) layers, 5.3 Å apart.", "This is the lowest state found from seven collinear starts. The list's distances and energies, per Mn, are from rougher runs with fewer k-points, on the structure relaxed from parallel spins. With the two compared states relaxed and with the full k-points, this state lies 4.0 meV per Mn below parallel spins. The list leaves out further states, from +57 up.", "By our own fit to the orders' energies, the couplings compete. So a non-collinear order, which this search leaves out, is likely to be lower on the undistorted crystal, although this order's distortion can make up for that.", "In its magnetic order, a distortion strains the crystal by up to 1.5% and shifts atoms by up to 0.08 Å, which is averaged out in the structure that is given. Before that averaging, Mn has 4 Se at 2.49 to 2.53 Å.", "The ground state's band edges weren't searched for again with spin–orbit coupling, so its gap with that may be too wide.", "Calculated moments can open a gap as narrow as this crystal's in one that is really a metal, as r²SCAN's do in TaSe₂, though a real gap may also be wider."]}}